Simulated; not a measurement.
{"formula": "Ca3Pt3Zn", "space_group": "Cmcm", "property": "optical response and colour of a metal", "method": {"name": "r²SCAN", "program": "dft", "known_error": "In our tests on 21 metals, its reflectance near 633 nm missed the measured one by 4 percentage points in the median, but by 19 to 28 in copper, TiN and AuAl₂, and in an earlier test by 38 in VN."}, "notes": ["The spectrum is that of independent particles, without local fields or spin–orbit coupling. The free electrons' damping isn't calculated, but taken as 0.1 eV. The transitions between bands are smeared by 0.1 eV, and their lifetimes, which would smooth peaks and dips, are left out.", "A reflectance is a flat surface's at normal incidence, and the colour is that of its mirror reflection in daylight. They and ε are means over polarisations. The film is free-standing and has that mean ε, and the sunlight is AM1.5G. The sphere is far smaller than the wavelength, and a value for a range is a mean over photon energy.", "The lowest plasmon is taken as the first energy at which ε₁ rises through zero with an ε₂ under 2, or under 5 if that zero is sharp. The strongest peak of energy loss can lie far higher. Over 8 eV ε₁ often grazes zero, so the plasmon can be many eV wide, and another zero could have counted. Its energy hasn't been tested against measurement."], "structure": {"cell": {"a": 4.204, "b": 10.375, "c": 13.914}, "sites": [["Ca", "4c", 0, 0.0084, 0.25], ["Ca", "8f", 0, 0.2902, 0.105], ["Pt", "4c", 0, 0.7136, 0.25], ["Pt", "8f", 0, 0.4196, 0.5854], ["Zn", "4a", 0, 0, 0]], "relaxed_in": "r²SCAN", "starting_structure": "a calculated one from the Alexandria database"}, "values": {"unscreened_plasma_energy_of_free_electrons_eV": 3.73, "least_unscreened_plasma_energy_over_polarisations_eV": 3.33, "polarisation_of_plasmon_and_onset": "along a", "lowest_plasmon_eV": 10.65, "interband_onset_eV": null, "reflectance_percent": {"450 nm": 38, "550 nm": 44, "633 nm": 50, "650 nm": 50}, "permittivity_at_633_nm": {"ε1": -2.8, "ε2": 12}, "interband_ε2": {"0.5 eV": 48, "0.75 eV": 33, "1 eV": 36, "1.25 eV": 22, "1.5 eV": 14, "2 eV": 12, "3 eV": 8.9, "5 eV": 6.0}, "plasmonic_quality_−ε1/ε2_at_633_nm": 0.23, "colour_CIELAB": {"L*": 73, "a*": 3, "b*": 7, "C*": 8}, "sunlight_absorbed_by_an_opaque_piece_percent": 44, "daylight_through_a_10_nm_film_percent": 42, "width_of_hyperbolic_range_eV": 0.0, "absorption_of_a_small_sphere_in_water_um2_per_um3": {"400 to 700 nm": 25, "700 to 1350 nm": 7.3}, "mean_interband_ε2_from_800_to_2500_nm": 29}, "ground_state": {"method": "r²SCAN", "program": "dft", "energy_above_hull_meV_per_atom": 7, "magnetic_order": "none"}, "notes_on_the_results": {"notes": ["The free electrons' plasma energy is 3.73 eV (4.2 along a, 3.3 along b and 3.6 along c). The plasmon is given for light polarised along a, where the crystal conducts best. That polarisation's ε₁ first rises through zero at 2.28 eV, but with an ε₂ of 7.7 that is too damped to count as a plasmon. The lowest zero that is sharp, or has little loss, is the plasmon at 10.65 eV.", "For light polarised along a, the ε₂ of the transitions between bands is already over 1 at 0.3 eV, the lowest energy that is looked at, so no onset is given. A clear window, in which it stays under 1 just above the plasmon, is looked for only where the plasmon lies under 5 eV.", "At 633 nm, by axis, ε is −3.1 + 9.4i along a, −1.2 + 8.8i along b and −4.1 + 18i along c. Depending on the polarisation, it reflects 49% along a, 43% along b and 57% along c, a contrast of 13 points by the unrounded values.", "The absorption of a small sphere of it in water has no strong, clear peak between 0.5 and 5 eV, but rises to 78 μm² per μm³ by 5 eV. The sphere's plasmon needs ε₁ near −3.5 and a small ε₂.", "From 2.08 eV to 4.96 eV, ε₁ is negative for one polarisation and positive for another, and that is the widest of several such stretches. But to count as hyperbolic it has to be larger in size than ε₂ in both, and no such range is 0.05 eV wide. Within that stretch it comes nearest at 4.08 eV, where ε is −0.85 + 7.0i along a, 2.1 + 6.6i along b and −2.2 + 6.4i along c."]}, "run_times": {"this_property": ["r²SCAN single point with independent-particle optics (14 atoms, 240 k-points, 120-point k-mesh for the optics, 244 bands, k·p interpolation between the k-points): 67 s on 16 vCPUs (AMD EPYC)."]}}